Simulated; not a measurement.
{"formula": "TlSe", "space_group": "I4/mcm", "property": "sound speeds, the Debye temperature, and rough estimates of the thermal conductivity", "method": {"name": "Christoffel's equation for sound, starting from the crystal as relaxed in LDA", "program": "dft", "run_in": "LDA", "by_quantity": ["Debye temperature, longitudinal speed of sound, transverse speed of sound: LDA, from the elastic constants"], "in_general": "The elastic constants, from strained cells in the ground state's own method, give the speeds and the Debye temperature. Cahill's model gives the conductivity of a glass, and Slack's formula a rough one for the crystal, with no scattering calculated and the anharmonicity guessed from Poisson's ratio. In our test on 51 measured crystals, with r²SCAN's elastic constants, Slack's was typically off by a factor of 2.6, either way. The ground state's own program gives the stresses. Our own scripts fit the elastic constants to them, and apply the published formulas."}, "structure": {"cell": {"a": 7.809, "c": 6.88}, "sites": [["Tl", "4a", 0, 0, 0.25], ["Tl", "4b", 0, 0.5, 0.25], ["Se", "8h", 0.1859, 0.6859, 0]], "relaxed_in": "LDA", "starting_structure": "a measured one from the Crystallography Open Database"}, "values": {"longitudinal_sound_speed_of_a_polycrystal_in_km/s": 2.47, "shear_sound_speed_of_a_polycrystal_in_km/s": 1.32, "Debye_mean_of_the_sound_speeds_in_km/s": 1.47, "highest_sound_speed_in_any_direction_in_km/s": 2.92, "lowest_sound_speed_in_any_direction_in_km/s": 1.26, "acoustic_impedance_of_a_polycrystal_in_MRayl": 22.1, "Debye_temperature_from_the_elastic_constants_in_K": 147, "least_lattice_thermal_conductivity_at_300_K_by_Cahill's_model_in_W/(m_K)": 0.32, "lattice_thermal_conductivity_at_300_K_by_Slack's_formula_in_W/(m_K)": null}, "notes_on_the_results": {"notes": ["Sound, from the elastic constants by the DFT code's LDA: in a polycrystal 2.47 km/s lengthwise and 1.32 in shear, from a bulk modulus of 33.6 GPa, a shear modulus of 15.7 GPa and a density of 8.97 g/cm³. Its acoustic impedance is 22.1 MRayl.", "The three waves' speeds in km/s are 2.36, 1.29 and 1.26 along a; 2.92, 1.26 and 1.26 along c. Over all directions they range from 1.26 to 2.92.", "Debye temperature: 147 K, from a mean speed of 1.47 km/s, which is over the single crystal's directions and weights the slowest waves most.", "Cahill's model gives 0.32 W/(m K) at 300 K for the conductivity that its lattice would have as a glass, which is roughly the least that it could have.", "In LDA it is a metal, whose electrons carry and scatter heat, so Slack's estimate is left out."]}, "run_times": {"this_calculation": ["LDA relaxation in a fixed cell for the elastic constants, 4 runs (8 atoms, 11×11×11 k-mesh): from 51 s (4 steps) to 2.0 min (5 steps) on 16 vCPUs, summing to 5.2 min."]}}